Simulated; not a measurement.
{"property": "core-level binding energies and their shifts (XPS)", "surface": "bare Mo(110)", "species": "TiBr4 (titanium tetrabromide), adsorbed whole. Its Ti is bonded to 4 Mo of the surface; 2 of its Br are each bonded to 3 Mo of the surface; 2 of its Br are each bonded to 2 Mo of the surface.", "structure_from": "r²SCAN+rVV10 in our DFT code relaxed it, after a search with a learned potential. It's the lowest structure found in which the adsorbate stays whole, but the search also met a lower product of a reaction. In that functional it lies at -4.80 eV from the clean slab and the free adsorbate.", "series": ["Core levels after adsorption of compounds of Ti on bare Mo(110), changing the ligands", "Core levels after adsorption of the compounds MBr4 on bare Mo(110), changing the central atom M", "Core levels after adsorption of TiBr4 on the close-packed faces of bare metals, changing the metal", "Core levels after adsorption of TiBr4 on the metals, nitrides and oxides that meet in selective deposition, changing the surface"], "slab": "The slab was cut from the bulk crystal, with 4 atomic layers. The lowest 2 are held at the bulk's places. Here its cell has 64 Mo, Ti and 4 Br in all, on 1.12 nm², which makes 0.89 of the added species per nm².", "definition": "A binding energy is the energy that takes one electron out of that atom's core shell, with the other electrons relaxed and the nuclei held, as in the main line of an X-ray photoelectron spectrum (XPS). It counts from the Fermi level. For a shift from a gas, the clean face's work function is added. A shift is this line less the other, so that a positive one is a higher binding energy. Its initial-state part is the change in the depth of the shell's Kohn–Sham level without a hole, and its final-state part is the rest, which is negative where the hole is better screened. Satellites, multiplets and vibrations are left out.", "method": "Plane-wave PAW DFT in VASP 6.6.1, in r²SCAN, RPBE and PBEsol, all on that one structure, with a cutoff of 450 eV, real-space projectors, Gaussian smearing of 0.15 eV, a Γ-centred 3×3 mesh, and the Coulomb kernel cut off across the vacuum. The PAW files are Mo_sv, Ti_sv and Br_GW. Each energy is the difference of two self-consistent total energies, with and without the hole (ΔSCF). The hole is spherical and has no spin, and the rest of the core is frozen. The runs have no spin. The electron goes to the Fermi level. Our own classical correction, for a charge and its mirror image with the calculated dipole, takes out the repulsion of the hole's periodic images. Charges are Bader's, from critic2, and count the hole's own. They're only a rough guide to a shift, since a hole makes its atom's basin swell, and the border between two atoms of one element moves easily. So a species' gain of Bader electrons overstates what the hole draws from the slab, most of all where its atom is bonded to the surface. A bond here is a distance within about 0.4 Å of the sum of two covalent radii.", "scale": "The calculation gives only differences, so each functional is made to match one measured line of each element, which no shift depends on: Ti 2p3/2 at 453.8 eV from the Fermi level in titanium (as given by the X-Ray Data Booklet); Br 3d5/2 at 77.36 eV in HBr gas (as given by Beach, 1985); Mo 3d5/2 at 227.9 eV from the Fermi level in molybdenum (as given by the X-Ray Data Booklet).", "known_errors": "Our lab check was on faces of metals, clean and with atoms or small molecules. r²SCAN missed 19 measured shifts of the substrate's own top atoms by 0.07 eV on average, or 20% of their mean size (RPBE by 0.06 eV and PBEsol by 0.06 eV), and by 0.1 at most, and had the right sign in 15 of the 15 of 0.2 eV or more. It missed 34 binding energies by 0.20 eV on average, or 0.05% (RPBE by 0.26 eV and PBEsol by 0.27 eV), and by 0.7 at most. In a change of those from one species or surface to another it missed by 0.29 eV, or 23% of the changes' mean size. That met our own marks. It had no case like this one, with such a species on this sort of substrate, so these values' errors may be larger. A transition metal's own line in a compound is less sure: r²SCAN missed 6 measured shifts of Ti, Cr, Fe and Co between gases by 0.45 eV on average, or 18% (HSE06 by 0.30 eV). The scale of Ti is set in a metallic crystal, and carries over to other materials less well. On such scales r²SCAN's binding energies of gases were off from measurements by -0.1 to +0.1 eV for Sn, -1.2 to -0.3 eV for Ti, -1.1 to -0.3 eV for Cr, +0.3 to +0.4 eV for Fe and +0.2 to +0.9 eV for Co (at most 0.3%), and no other element was tested. A distance between such a line and another element's has that error too, and shifts between like compounds should be surer. On the molecules by which we chose the PAW files, r²SCAN's shifts differed on average from those of all-electron PySCF, whose whole core relaxes, by 0.09 eV for Ti (3%; 3 molecules; 0.10 eV in the final-state part alone), 0.08 eV for Br (3%; 4 molecules; 0.01 eV in the final-state part alone) and 0.17 eV for Mo (3%; 4 molecules; 0.04 eV in the final-state part alone). In tests on Al, Cu or Ru, a line moved by 0.02 eV on average and 0.07 at most with the holes twice as far apart, at the same coverage (6 holes, in PBEsol); by 0.01 eV on average and 0.02 at most with a finer k-mesh (6 holes, in PBEsol); by 0.04 eV on average and 0.14 at most with a cutoff of 600 eV and exact projectors (6 holes, in r²SCAN). At the top of a tall species the holes' distance moved one by 0.11 eV. No thicker slab of a metal was tested. No shift of a surface species from a free molecule was checked against measurements, and such a one also has the error of the face's vacuum level. The lines are for this coverage, and include the field of the species in the other cells. In three PBEsol tests outside metals, a quarter of the coverage moved a line by 0.14 to 0.37 eV, or 14 to 27% of the species' change to the vacuum level. A line also depends on its structure: bonds 0.02 Å shorter moved one molecule's Hf 4f by 0.22 eV.", "doubts_on_the_structure": ["It counts as whole, but has 2 Br–Ti bonds stretched by over 18%, and so has gone part of the way to a reaction."], "substrate": {"about": "Its own lines are of a hole in a supercell of 64 atoms of the bulk crystal, at the slab's calculated lattice. The scales' crystals have lattices of their own, so even a pure metal's line can differ a little from the one that sets its scale.", "binding_energy_eV": {"Mo 3d5/2": {"r²SCAN": 227.9, "RPBE": 227.9, "PBEsol": 227.9}}, "clean_face's_work_function_eV": {"r²SCAN": 4.63, "RPBE": 4.45, "PBEsol": 4.74}, "work_function_with_the_species_in_r²SCAN_eV": 4.07}, "lines": [{"line": "Ti 2p3/2", "atom": "Ti1", "which_is": "Ti in TiBr4, bonded to 4 Br, and to 4 Mo of the surface", "atoms_like_it_with_itself": 1, "bond_lengths_ang": {"Br": [2.61, 2.61, 2.9, 2.9], "surface Mo": [2.51, 2.51, 3.25, 3.25]}, "height_over_the_clean_face's_outermost_heavy_atom_ang": 2.0, "doubt": "So cases with and without spin compare poorly.", "binding_energy_eV": {"RPBE": 453.94, "PBEsol": 453.96}, "shifts": [{"from": "free TiBr4's Ti bonded to 4 Br", "eV": {"RPBE": -5.36, "PBEsol": -5.06}, "initial-state_part_in_r²SCAN_eV": -2.32, "final-state_part_in_r²SCAN_eV": -3.29}], "in_r²SCAN": {"bader_charge_without_and_with_the_hole_e": [1.21, 0.85], "species'_gain_of_bader_electrons_with_the_hole": 1.27, "correction_for_the_hole's_images_already_included_eV": 0.0}}, {"line": "Br 3d5/2", "atom": "Br2", "which_is": "Br in TiBr4, bonded to Ti, and to 3 Mo of the surface", "atoms_like_it_with_itself": 2, "bond_lengths_ang": {"Ti": [2.9], "surface Mo": [2.69, 2.74, 2.84]}, "height_over_the_clean_face's_outermost_heavy_atom_ang": 2.2, "binding_energy_eV": {"r²SCAN": 69.91, "RPBE": 69.95, "PBEsol": 69.95}, "shifts": [{"from": "free TiBr4's Br bonded to Ti", "eV": {"r²SCAN": -1.5, "RPBE": -1.55, "PBEsol": -1.36}, "initial-state_part_in_r²SCAN_eV": 0.95, "final-state_part_in_r²SCAN_eV": -2.45}], "in_r²SCAN": {"bader_charge_without_and_with_the_hole_e": [-0.6, -0.1], "species'_gain_of_bader_electrons_with_the_hole": 0.61, "correction_for_the_hole's_images_already_included_eV": 0.0}}, {"line": "Br 3d5/2", "atom": "Br3", "which_is": "Br in TiBr4, bonded to Ti, and to 2 Mo of the surface", "atoms_like_it_with_itself": 2, "bond_lengths_ang": {"Ti": [2.61], "surface Mo": [2.74, 2.88]}, "height_over_the_clean_face's_outermost_heavy_atom_ang": 2.5, "binding_energy_eV": {"r²SCAN": 69.73, "RPBE": 69.77, "PBEsol": 69.76}, "shifts": [{"from": "free TiBr4's Br bonded to Ti", "eV": {"r²SCAN": -1.68, "RPBE": -1.74, "PBEsol": -1.55}, "initial-state_part_in_r²SCAN_eV": 0.6, "final-state_part_in_r²SCAN_eV": -2.28}], "in_r²SCAN": {"bader_charge_without_and_with_the_hole_e": [-0.63, -0.08], "species'_gain_of_bader_electrons_with_the_hole": 0.62, "correction_for_the_hole's_images_already_included_eV": -0.01}}, {"line": "Mo 3d5/2", "atom": "Mo4", "which_is": "surface Mo bonded to 10 Mo, and to Ti and Br of the species", "atoms_like_it_with_itself": 2, "bond_lengths_ang": {"Mo": "2.59 to 3.21", "species Ti": [2.51], "species Br": [2.74]}, "height_over_the_clean_face's_outermost_heavy_atom_ang": -0.1, "binding_energy_eV": {"r²SCAN": 227.46, "RPBE": 227.48, "PBEsol": 227.48}, "shifts": [{"from": "the substrate's own line", "eV": {"r²SCAN": -0.44, "RPBE": -0.42, "PBEsol": -0.41}, "initial-state_part_in_r²SCAN_eV": -0.39, "final-state_part_in_r²SCAN_eV": -0.05}], "in_r²SCAN": {"bader_charge_without_and_with_the_hole_e": [-0.04, -0.48], "correction_for_the_hole's_images_already_included_eV": 0.0}}, {"line": "Mo 3d5/2", "atom": "Mo5", "which_is": "surface Mo bonded to 10 Mo, and to Br and Ti of the species", "atoms_like_it_with_itself": 2, "bond_lengths_ang": {"Mo": "2.68 to 3.20", "species Br": [2.74], "species Ti": [3.25]}, "height_over_the_clean_face's_outermost_heavy_atom_ang": 0.1, "binding_energy_eV": {"r²SCAN": 227.8, "RPBE": 227.79, "PBEsol": 227.8}, "shifts": [{"from": "the substrate's own line", "eV": {"r²SCAN": -0.09, "RPBE": -0.11, "PBEsol": -0.1}, "initial-state_part_in_r²SCAN_eV": 0.05, "final-state_part_in_r²SCAN_eV": -0.14}], "in_r²SCAN": {"bader_charge_without_and_with_the_hole_e": [0.14, -0.3], "correction_for_the_hole's_images_already_included_eV": 0.0}}, {"line": "Mo 3d5/2", "atom": "Mo6", "which_is": "surface Mo bonded to 10 Mo, and to Br of the species", "atoms_like_it_with_itself": 6, "bond_lengths_ang": {"Mo": "2.66 to 3.17", "species Br": [2.84]}, "height_over_the_clean_face's_outermost_heavy_atom_ang": 0.0, "binding_energy_eV": {"r²SCAN": 227.69, "RPBE": 227.67, "PBEsol": 227.68}, "shifts": [{"from": "the substrate's own line", "eV": {"r²SCAN": -0.21, "RPBE": -0.22, "PBEsol": -0.21}, "initial-state_part_in_r²SCAN_eV": -0.05, "final-state_part_in_r²SCAN_eV": -0.16}], "in_r²SCAN": {"bader_charge_without_and_with_the_hole_e": [0.06, -0.36], "range_of_the_like_atoms'_initial-state_shifts_from_this_one_eV": [-0.01, 0.05], "correction_for_the_hole's_images_already_included_eV": 0.0}}], "agreement_of_the_functionals": {"shifts_whose_sign_they_agree_on": 5, "shifts_whose_sign_they_disagree_on": 0, "other_shifts_within_0.1_eV_of_zero_in_one_or_more": 1, "their_mean_span": "0.16 eV, or 10% of the shifts' mean size"}, "clean_face's_top_atoms'_binding_energies_in_r²SCAN_eV": ["Mo bonded to 10 Mo, 0.0 Å deep: 227.71", "Mo bonded to 14 Mo, 2.1 Å deep: 228.03"], "structure": {"about": "In Å, with z along the outward normal. The atoms with lines are numbered, and the rest of the species and the slab's nearest atoms follow.", "cell_ang": [[10.891, 0.0, 0.0], [-3.63, 10.268, 0.0], [0.0, 0.0, 20.0]], "atoms": ["Ti1 0.00 0.00 0.00", "Br2 0.14 -2.89 0.19", "Br3 2.56 0.08 0.50", "Mo4 -0.40 1.36 -2.07", "Mo5 2.28 1.23 -1.96", "Mo6 1.38 3.84 -2.00", "Br -2.56 -0.07 0.50", "Br -0.15 2.89 0.19", "Mo 0.40 -1.36 -2.07", "Mo 0.48 2.59 -4.17", "Mo 2.28 5.15 -4.15", "Mo 1.37 0.02 -4.17", "Mo 3.21 -1.28 -1.96", "Mo 1.44 -3.90 -1.95", "Mo 4.07 3.83 -2.02", "Mo -1.37 -0.02 -4.17", "Mo -1.43 3.90 -1.95", "Mo 3.18 2.58 -4.15", "Mo 5.00 1.29 -2.03", "Mo -2.28 -1.23 -1.96", "Mo 0.44 6.44 -2.02", "Mo -3.21 1.28 -1.95", "Mo -1.38 -3.84 -2.00", "Mo -2.27 2.58 -4.15", "Mo 4.08 0.00 -4.14", "Mo -0.45 5.13 -4.14", "Mo 3.19 6.44 -2.02"]}, "run_times": ["the ground state of a slab in VASP, in PBEsol and then RPBE and then r²SCAN (69 atoms): 2,493 s on 16 vCPUs (AMD EPYC).", "a core hole of a slab in VASP, in PBEsol and then RPBE and then r²SCAN, 6 runs (69 atoms): 1,853 to 3,528 s each on 16 vCPUs (AMD EPYC, Intel Xeon)."]}